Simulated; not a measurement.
{"formula": "LiPu4F10", "space_group": "P-1", "property": "plasma frequency and Fermi velocity", "method": {"name": "r²SCAN+U (U = 1 eV on Pu)", "program": "The DFT code and BoltzTraP2 26.3.1", "known_error": "In our tests on 28 metals, its plasma frequencies missed the measured ones by 13% in the median and were mostly too high, most of all in the magnets Fe and FeSn, at 1.7 and 2.6 times the measured."}, "notes": ["BoltzTraP2 interpolated the bands from 4602 irreducible k-points. The sums over the Fermi surface are at 300 K, without spin–orbit coupling. The plasma frequency is Drude's, unscreened. All electrons are taken to have one mean free path λ, which isn't calculated. Correlations that make electrons heavier are left out.", "In reality an actinide's 5f bands are much changed by spin–orbit coupling and by correlation, which are left out, so these figures are only a rough guide wherever those bands reach the Fermi level.", "These figures depend on the U, and this method can leave a real Mott insulator metallic.", "These are the figures of the magnetic order that is given, and can change much with that order.", "The remaining notes are on the crystal's structure and ground state.", "The ground state's moments on plutonium are the spins alone, without the orbital moments that spin–orbit coupling brings. The real moments on plutonium, and their order, may be quite different, and in many such metals they vanish.", "An order of f orbitals can distort a crystal far more here than it really does.", "r²SCAN+U can choose the wrong magnetic order, or give one to a crystal that really has none."], "caution": "The crystal's structure or ground state is in some doubt; see the notes after the results.", "structure": {"cell": {"a": 5.738, "b": 9.071, "c": 9.148, "alpha": 89.63, "beta": 88.39, "gamma": 89.02}, "sites": [["Li", "2i", 0.1945, 0.227, 0.2027], ["Pu", "2i", 0.2412, 0.8569, 0.4562], ["Pu", "2i", 0.2463, 0.4557, 0.6472], ["Pu", "2i", 0.2527, 0.6454, 0.0472], ["Pu", "2i", 0.262, 0.0432, 0.8525], ["F", "2i", 0.0024, 0.2486, 0.7499], ["F", "2i", 0.0018, 0.3506, 0.4572], ["F", "2i", 0.003, 0.8484, 0.9509], ["F", "2i", 0.0111, 0.0609, 0.3339], ["F", "2i", 0.0145, 0.435, 0.1519], ["F", "2i", 0.4712, 0.1601, 0.0615], ["F", "2i", 0.4852, 0.6481, 0.5361], ["F", "2i", 0.4879, 0.5424, 0.8472], ["F", "2i", 0.4941, 0.9523, 0.6453], ["F", "2i", 0.495, 0.7514, 0.2475]], "relaxed_in": "r²SCAN+U (U = 1 eV on Pu)", "starting_structure": "a calculated one from the Alexandria database"}, "values": {"plasma_frequency_eV": 0.55, "rms_fermi_velocity_1e5_m_per_s": 0.45, "resistivity_times_mean_free_path_1e-16_ohm_m2": 93.7, "lowest_plasma_frequency_eV": 0.49, "highest_plasma_frequency_eV": 0.63, "resistivity_times_mean_free_path_along_best_axis_1e-16_ohm_m2": 65.5, "resistivity_times_mean_free_path_along_worst_axis_1e-16_ohm_m2": 132, "spin_polarisation_of_current_percent": 100}, "ground_state": {"method": "r²SCAN+U", "program": "dft", "energy_above_hull_meV_per_atom": 109, "magnetic_order": "ferromagnetic"}, "notes_on_the_results": {"notes": ["The plasma frequency is 0.63 eV at 24° from the normal to the bc plane, 0.51 at 13° from [111] and 0.49 at 12° from [11−1], with a root mean square of 0.55.", "The resistivity times λ is 65.5 × 10⁻¹⁶ Ω m² at 29° from the normal to the bc plane, 109 at 3° from [111] and 132 at 12° from [01−1], with a harmonic mean of 93.7.", "The mean plasma frequency is 0.55 eV for the majority spin and 0.01 eV for the minority spin, which add in squares. In these sums the two spins have 0.90 and 0.00 states per eV and atom. With one relaxation time, the current's spin polarisation is 100%, in favour of the majority spin.", "The remaining notes are on the crystal's structure and ground state.", "The crystal's relaxation began in space group I4/m with 15 atoms in the primitive cell, and didn't keep that symmetry.", "The lowest calculated mixture of competing phases rests on the fitted energy of Pu, with which that metal's compounds can be off by 1 eV for each of its atoms. Alloys and other metal-rich compounds of Pu are left out in r²SCAN+U, and one of them might lower the mixture.", "The crystal comes out as a metal with its U, which suits insulators: a U favours moments, and an order of charges or orbitals that would open a gap can be missed."]}, "run_times": {"this_property": ["r²SCAN+U single point with band energies, 25 runs (30 atoms, 320 k-points, spin-polarised): from 7.7 min (bands at 383 k-points) to 22 min (bands at 336 k-points) on 32 vCPUs, summing to 6.8 h.", "BoltzTraP2, band interpolation and Boltzmann transport, 4 runs (30 atoms, 14 bands): from 3 s (226 irreducible k-points) to 11 s (1,682 irreducible k-points) on 4 vCPUs (AMD EPYC), summing to 24 s.", "BoltzTraP2, band interpolation and Boltzmann transport (30 atoms, 14 bands, 4,602 irreducible k-points): 59 s on 32 vCPUs (AMD EPYC).", "Together these used 217 vCPU-hours."]}}